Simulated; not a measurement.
{"formula": "Hf8RhPd3", "space_group": "P4/mmm", "property": "electric field gradients and quadrupole couplings", "method": {"name": "r²SCAN", "program": "our DFT code", "known_error": "In our tests on 74 crystals, 83 quadrupole couplings of various elements lay typically 10% from the measured ones, and within 25% four times in five, though small ones can be far off."}, "notes": ["The gradients are for atoms at rest. Vzz is the tensor's principal value of largest size. A coupling is the size of eQVzz/h, for the isotope's tabulated quadrupole moment Q (Stone, IAEA, INDC(NDS)-0833, 2021). A site's number counts its element's sites in the structure's order.", "Spin–orbit coupling is left out, which can move the gradients at and beside Hf. In our tests it moved some heavy elements' by next to nothing, and Bi's in Bi₂Se₃ by over half."], "caution": "Some of these results are doubtful; see the notes after them.", "values": {"sites": {"Hf1": {"Vzz_1e21_V_per_m2": 11.4, "asymmetry": 0.0, "Vzz_axis": "along c", "isotope": "177Hf", "quadrupole_coupling_size_MHz": 932, "highest_NQR_line_MHz": 200}, "Hf2": {"Vzz_1e21_V_per_m2": 7.12, "asymmetry": 0.0, "Vzz_axis": "along c", "isotope": "177Hf", "quadrupole_coupling_size_MHz": 580, "highest_NQR_line_MHz": 124}, "Hf3": {"Vzz_1e21_V_per_m2": 5.36, "asymmetry": 0.0, "Vzz_axis": "along c", "isotope": "177Hf", "quadrupole_coupling_size_MHz": 436, "highest_NQR_line_MHz": 93.5}, "Hf4": {"Vzz_1e21_V_per_m2": 7.89, "asymmetry": 0.0, "Vzz_axis": "along c", "isotope": "177Hf", "quadrupole_coupling_size_MHz": 643, "highest_NQR_line_MHz": 138}, "Rh": {"Vzz_1e21_V_per_m2": -2.65, "asymmetry": 0.0}, "Pd1": {"Vzz_1e21_V_per_m2": -6.13, "asymmetry": 0.0, "isotope": "105Pd", "quadrupole_coupling_size_MHz": 97.8, "highest_NQR_line_MHz": 29.3}, "Pd2": {"Vzz_1e21_V_per_m2": -5.63, "asymmetry": 0.0, "isotope": "105Pd", "quadrupole_coupling_size_MHz": 89.8, "highest_NQR_line_MHz": 26.9}}}, "structure": {"cell": {"a": 3.261, "c": 21.56}, "sites": [["Hf", "2g", 0, 0, 0.1685], ["Hf", "2g", 0, 0, 0.3276], ["Hf", "2h", 0.5, 0.5, 0.0759], ["Hf", "2h", 0.5, 0.5, 0.4203], ["Rh", "1a", 0, 0, 0], ["Pd", "1b", 0, 0, 0.5], ["Pd", "2h", 0.5, 0.5, 0.248]], "relaxed_in": "r²SCAN", "starting_structure": "a guess, made by putting other elements into another crystal's structure, and relaxing or resizing it with learned potentials"}, "ground_state": {"method": "r²SCAN", "program": "our DFT code", "energy_above_hull_meV_per_atom": 1, "magnetic_order": "none"}, "notes_on_the_results": {"notes": ["The gradient at Pd1 and Pd2 is what is left of large parts that cancel. In our repeats of gradients over 0.3 × 10²¹ V/m² that passed our other checks, our DFT code's and VASP's sizes differed by over a quarter at 3 of 36 sites of Pd and 12 of 55 of Pt.", "At Rh, Pd1 and Pd2, a coarser mesh of k-points may change the gradient by up to a quarter, or by 0.04 × 10²¹ V/m² where it is small."]}, "run_times": {"this_property": ["Our DFT code, r²SCAN single point with electric field gradients (12 atoms, 784 k-points): 23 s on 16 vCPUs (AMD EPYC).", "Our DFT code, r²SCAN single point with electric field gradients (12 atoms, 484 k-points): 44 s on 4 vCPUs (AMD EPYC).", "Together these used 9.1 vCPU-minutes."]}}